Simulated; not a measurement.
{"formula": "Sr2PaScBi4", "space_group": "P2/m", "property": "spin–orbit splittings at the band edges", "method": {"name": "r²SCAN with spin–orbit coupling", "program": "dft", "known_error": "In our tests on 11 semiconductors with no atom heavier than tellurium, r²SCAN's split-off energies were typically 5% under the measured ones (in Carrier and Wei, arXiv:cond-mat/0403409), while its gaps are usually too narrow, and its spin splittings have had only one test against measurement (Sakano et al., arXiv:1205.3005)."}, "notes": ["The bands, and so the gap, were made self-consistent with spin–orbit coupling, with no atom moved.", "The crystal has an inversion, which with time reversal keeps every level twofold, so no band's spins are split.", "The remaining notes are on the crystal's structure and ground state.", "Few compounds of Pa have been made, so a missing competing phase is likelier than usual.", "The ground state's two gaps alone don't show whether spin–orbit coupling has inverted the bands.", "Without spin–orbit coupling, the gap in r²SCAN+rVV10 of a compound of Pb, Bi or Po can be far wider than the real one, as it is in PbTe and Bi₂Te₃.", "With spin–orbit coupling a gap in r²SCAN+rVV10 is usually too narrow, unless the bands are inverted, so it needn't be nearer the real one than the gap without."], "caution": "Some of these results are doubtful; see the notes after them.", "structure": {"cell": {"a": 7.745, "b": 4.55, "c": 8.072, "beta": 108.93}, "sites": [["Sr", "1a", 0, 0, 0], ["Sr", "1e", 0.5, 0.5, 0], ["Pa", "1f", 0, 0.5, 0.5], ["Sc", "1g", 0.5, 0, 0.5], ["Bi", "2m", 0.2443, 0, 0.7206], ["Bi", "2n", 0.2638, 0.5, 0.2835]], "relaxed_in": "r²SCAN+rVV10", "starting_structure": "a calculated one from the Alexandria database"}, "values": {"r²SCAN_gap_without_the_coupling_eV": 0.47, "r²SCAN_gap_with_the_coupling_eV": 0.14, "valence_top_at": "Γ", "conduction_bottom_at": "Γ", "valence_spin_splitting_meV": 0, "valence_spin_splitting_coefficient_α_eV_Å": 0, "conduction_spin_splitting_meV": 0, "conduction_spin_splitting_coefficient_α_eV_Å": 0}, "ground_state": {"method": "r²SCAN+rVV10", "program": "dft", "energy_above_hull_meV_per_atom": 19, "magnetic_order": "none"}, "notes_on_the_results": {"notes": ["In so narrow a gap the coupling may have inverted the bands, which this calculation doesn't check.", "Without the coupling, the valence edge at Γ has three levels within 121 meV. With it, the second pair of levels there lies 174 meV lower than the first, and the third 708 meV lower. The closest fit to one threefold level has a split-off energy of 614 meV. That doesn't count as a value, since without the coupling another level lies 719 meV lower, and the coupling here may be strong enough to mingle the two.", "Without the coupling, the conduction edge at Γ has three levels within 311 meV. With it, the second pair of levels there lies 263 meV higher than the first, and the third 736 meV higher. The closest fit to one threefold level has a split-off energy of 563 meV, with the reverse of the coupling's sign in p orbitals. That doesn't count as a value, since they may be unrelated f levels of Pa."]}, "run_times": {"this_property": ["r²SCAN single point, 2 runs (8 atoms): 13 s (36 k-points) and 27 s (144 k-points) on 4 vCPUs (Intel Xeon).", "r²SCAN single point with band energies (8 atoms, 96 k-points, bands at 162 k-points): 11 s on 16 vCPUs (Intel Xeon).", "r²SCAN single point with band energies (8 atoms, 96 k-points, bands at 5 k-points): 21 s on 4 vCPUs (Intel Xeon).", "r²SCAN+SOC single point with band energies (8 atoms, 54 k-points, with a search for the band edges over many further k-points): 21 s on 16 vCPUs (Intel Xeon).", "Together these used 13 vCPU-minutes."]}}